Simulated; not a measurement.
{"formula": "La9In4", "space_group": "I4/m", "property": "electric field gradients and quadrupole couplings", "method": {"name": "r²SCAN", "program": "dft", "known_error": "In our tests on 74 crystals, none a known magnet or with a U, 83 quadrupole couplings lay typically 10% from the measured ones, but small ones can be far off, and in four salts with nearly degenerate d orbitals Fe's Mössbauer splittings were mostly 1.6 to 3 times too large."}, "notes": ["The gradients are for atoms at rest. Vzz is the tensor's principal value of largest size. A coupling is the size of eQVzz/h, for the isotope's tabulated quadrupole moment Q (Stone, IAEA, INDC(NDS)-0833, 2021). A site's number counts its element's sites in the structure's order.", "Spin–orbit coupling is left out, which can move the gradients at and beside In. In our tests it moved some heavy elements' by next to nothing, and Bi's in Bi₂Se₃ by over half.", "The gradients are those of the magnetic state, whose order, uneven filling of the orbitals or slight distortion can give a site a gradient or an asymmetry that the structure's symmetry forbids. Where it makes a site's atoms differ, the largest is given. An NQR line leaves out the hyperfine field of that order, which would split it."], "caution": "Some of these results are doubtful; see the notes after them.", "values": {"sites": {"La1": {"Vzz_1e21_V_per_m2": 15.6, "asymmetry": 0.0, "isotope": "139La", "quadrupole_coupling_size_MHz": 77.7, "highest_NQR_line_MHz": 16.7}, "La2": {"Vzz_1e21_V_per_m2": -10.3, "asymmetry": 0.02, "isotope": "139La", "quadrupole_coupling_size_MHz": 51.2, "highest_NQR_line_MHz": 11.0}, "La3": {"Vzz_1e21_V_per_m2": -8.5, "asymmetry": 0.93, "isotope": "139La", "quadrupole_coupling_size_MHz": 42.4, "highest_NQR_line_MHz": 8.23}, "In": {"Vzz_1e21_V_per_m2": 3.32, "asymmetry": 0.29, "Vzz_axis": "at right angles to c", "isotope": "115In", "quadrupole_coupling_size_MHz": 62.1, "highest_NQR_line_MHz": 10.3}}}, "structure": {"cell": {"a": 12.93, "c": 5.291}, "sites": [["La", "2a", 0, 0, 0], ["La", "8h", 0.0945, 0.3746, 0], ["La", "8h", 0.3053, 0.5976, 0], ["In", "8h", 0.1119, 0.7712, 0]], "relaxed_in": "r²SCAN", "starting_structure": "a calculated one, made by putting other elements into a structure from the Materials Project or the Crystallography Open Database and relaxing it with the learned potential PET-OMat"}, "ground_state": {"method": "r²SCAN", "program": "dft", "energy_above_hull_meV_per_atom": 23, "magnetic_order": "ferromagnetic", "kind_of_order_is_decided_in_this_method": false}, "notes_on_the_results": {"notes": ["By Löwdin's projections, In's p orbital along the axis of Vzz holds 0.77 electrons, and the two across it 0.81 each on average. These counts move charge from anions to cations, so they compare only between sites with like neighbours, and to about 0.03 electron. In our tests an imbalance of under 0.2 electron followed the gradient poorly.", "At La1, La2 and La3, a coarser mesh of k-points may change the gradient by up to a quarter, or by 0.04 × 10²¹ V/m² where it is small.", "Where the asymmetry is near 1, Vzz's sign and axis say little.", "The remaining notes are on the crystal's structure and ground state.", "The magnetic order is undecided, since a rougher run with opposed spins, which are slight within the atomic spheres, ended near or below parallel spins and wasn't followed up. DFT often gives a metal weak moments that the real one lacks, so this one's may not be real."]}, "run_times": {"this_property": ["r²SCAN single point with electric field gradients, 2 runs (13 atoms, spin-polarised): 54 s (192 k-points) and 2.0 min (648 k-points) on 16 vCPUs (AMD EPYC).", "r²SCAN single point (13 atoms, 192 k-points, spin-polarised): 63 s on 16 vCPUs (AMD EPYC).", "Together these used 64 vCPU-minutes."]}}